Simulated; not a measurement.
{"formula": "AlO(OH)", "space_group": "Pnma", "property": "the elastic constants, and the bulk, shear and Young's moduli, in a hybrid", "method": {"name": "small strains in a hybrid, starting from the crystal as relaxed in HSEsol", "program": "dft", "run_in": "HSEsol", "as_run": ["The DFT code strained the relaxed crystal in HSEsol. Its stresses are corrected for a coarse k-mesh by runs of r²SCAN."], "in_general": "The crystal is strained slightly along each independent direction, in the hybrid that relaxed it and its own magnetic order. Each cell's atoms are relaxed on a coarse k-mesh, and r²SCAN's change of stress on a fine one corrects for that, except in a magnetic or correlated insulator, or where a strain nearly closes r²SCAN's gap. The moduli are Hill's means at 0 K. The DFT code relaxes the crystal and each strained cell's atoms, and gives the stresses. Our own scripts combine them and fit the constants."}, "notes": ["The DFT code strained the relaxed crystal in HSEsol. Its stresses are corrected for a coarse k-mesh by runs of r²SCAN."], "structure": {"cell": {"a": 9.341, "b": 2.822, "c": 4.354}, "sites": [["Al", "4c", 0.143, 0.25, 0.0492], ["O", "4c", 0.3029, 0.25, 0.7966], ["O", "4c", 0.445, 0.25, 0.3034], ["H", "4c", 0.4078, 0.25, 0.0875]], "relaxed_in": "HSEsol", "starting_structure": "a measured one from the Crystallography Open Database"}, "values": {"bulk_modulus_in_GPa": 169, "shear_modulus_in_GPa": 128, "Young's_modulus_in_GPa": 306}, "notes_on_the_results": {"notes": ["Elastic constants in GPa (atoms relaxed under strains of about 1%, x along a and y in the plane of a and b): C₁₁ = 367, C₁₂ = 99.9, C₁₃ = 84.1, C₂₂ = 417, C₂₃ = 54.2, C₃₃ = 282, C₄₄ = 102, C₅₅ = 133, C₆₆ = 137.", "A polycrystal, by Hill's mean: bulk modulus 169 GPa, shear modulus 128 GPa, Young's modulus 306 GPa, Poisson's ratio 0.20.", "Held at HSEsol's lattice and not its own, and with its atoms relaxed, r²SCAN gives a bulk modulus of 176 GPa and a shear modulus of 130 GPa."]}, "run_times": {"this_calculation": ["r²SCAN relaxation in a fixed cell for the elastic constants, 7 runs (16 atoms, 160 k-points): from 8 s (6 steps) to 26 s (5 steps) on 16 vCPUs, summing to 93 s.", "HSEsol relaxation in a fixed cell for the elastic constants, 6 runs (16 atoms, 24 k-points): from 23 s (4 steps) to 43 s (5 steps) on 16 vCPUs, summing to 3.3 min.", "r²SCAN single point for the elastic constants, 12 runs (16 atoms): from 3 s (24 k-points) to 6 s (160 k-points) on 4 vCPUs (AMD EPYC), summing to 56 s.", "Together these used 81 vCPU-minutes."]}}